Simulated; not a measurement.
{"material": "amorphous Ti₀.₈B₀.₂O₁.₆₃N₀.₁₈ on monolayer WS₂", "family": "amorphous insulators on monolayer channels", "design": {"channel": "WS2", "host": "Ti", "guest": "B", "share": 0.2, "nitrogen": 0.1}, "what": "one cell of amorphous Ti₀.₈B₀.₂O₁.₆₃N₀.₁₈", "formula": "Ti32B8N8O64", "method": "Quenched from the melt with the learned potential PET-MAD, which also gave the vibrations, and relaxed with its cell in r²SCAN (our DFT code). The gap with vibrations is from one snapshot, so its difference from the gap at rest is noisy. A gap is at Γ. It passes over one filled level for every 20 anions, and up to as many empty ones that are spread over fewer than ten atoms. The number of empty levels that are passed over is 0 in r²SCAN, 0 in HSE06, and in dielectric-dependent PBE0 0 at rest and 2 in the snapshot. So those four gaps may not all end on the same level. With no empty level passed over in each, and the same filled ones, the gaps would be 2.90, 3.93, 4.49 and 4.34 eV. Our DFT code is version 0.2.0, and VASP is version 6.6.1, in our patched build r10. PET-MAD gives forces in two ways, as the gradient of its energy and by a quicker direct prediction, which needn't agree with it. This cell was quenched with the gradient, and the glasses in the method's own check against measurements with the direct forces. The optical permittivity is from r²SCAN in VASP.", "check_against_measurements": {"summary": "This method failed its check, against 20 barriers for holes by photoemission on MoS₂ and WS₂ of one or more layers. A change of insulator was 1.31 eV off (root mean square), where 0.5 was allowed and predicting no change gives 1.28. The values were 1.0 eV off, and the worst, one each of TiO₂ and ZnO, 2.5 eV. Three changes of channel on silica were 0.95 eV off, against 0.57. Six conduction edges by internal photoemission were from 0.4 eV too low to 1.4 eV too high. These figures are from before hydrogen was tethered to the anions in the melt. The channel's gap, which the barrier for electrons subtracts, is unchecked, as are the density, the permittivity and the bonds.", "properties": {}}, "caveats": ["By our own rule, a cell is partly crystallised if its cations' strongest Bragg peak is over half a perfect crystal's. Glassy ones have 0.15 to 0.4 of it, and some lie between.", "The hybrid's gaps of these glasses can miss those of real films by about 2 eV either way. Silica's is 9.9 eV against a measured 8.9 (Afanas'ev and Stesmans, 2000)."], "quench_ps": 13.8, "partly_crystallised": false, "density_g_cm3": 2.984, "optical_permittivity_zz": 4.415, "gap_ev": {"r2scan": 2.904, "hse06": 3.934, "dielectric_dependent_pbe0": 4.493, "dielectric_dependent_pbe0_with_vibrations": 4.475}, "cations": {"B": {"anions_around": 3.0, "median_bond_angstrom": 1.384}, "Ti": {"anions_around": 5.094, "median_bond_angstrom": 1.902}}, "largest_force_left_ev_angstrom": 0.388, "structure_from_learned_potential": {"lattice_angstrom": [[11.725, 0.0, 0.0], [0.0, 11.725, 0.0], [0.0, 0.0, 11.725]], "sites_fractional": [["O", 0.8438, 0.7118, 0.5844], ["O", 0.4153, 0.1434, 0.2584], ["O", 0.6822, 0.639, 0.2211], ["O", 0.0452, 0.8725, 0.6069], ["Ti", 0.4693, 0.4236, 0.4722], ["Ti", 0.7866, 0.8678, 0.6435], ["B", 0.5626, 0.8376, 0.9872], ["Ti", 0.5943, 0.6334, 0.3688], ["O", 0.1413, 0.09, 0.8674], ["O", 0.8304, 0.0911, 0.2939], ["N", 0.4832, 0.5879, 0.0424], ["Ti", 0.4483, 0.2931, 0.238], ["O", 0.3321, 0.4059, 0.5536], ["O", 0.4473, 0.8938, 0.4634], ["O", 0.807, 0.8234, 0.7909], ["Ti", 0.8327, 0.5762, 0.1772], ["B", 0.184, 0.7435, 0.116], ["O", 0.1115, 0.0986, 0.1793], ["N", 0.9912, 0.0951, 0.4269], ["Ti", 0.835, 0.1139, 0.0076], ["O", 0.9875, 0.1166, 0.9935], ["Ti", 0.72, 0.3554, 0.1459], ["O", 0.8263, 0.1121, 0.8575], ["Ti", 0.2245, 0.7095, 0.904], ["O", 0.2967, 0.744, 0.0772], ["O", 0.3756, 0.6721, 0.8779], ["Ti", 0.0585, 0.6244, 0.3019], ["O", 0.4649, 0.6587, 0.2761], ["O", 0.6839, 0.4998, 0.4066], ["O", 0.1381, 0.5062, 0.3589], ["O", 0.5688, 0.3017, 0.482], ["O", 0.3455, 0.0221, 0.8036], ["O", 0.7111, 0.3632, 0.8322], ["Ti", 0.7874, 0.9557, 0.2328], ["O", 0.6255, 0.0591, 0.461], ["O", 0.4774, 0.3626, 0.7318], ["N", 0.3815, 0.3944, 0.3423], ["O", 0.1227, 0.3544, 0.5393], ["O", 0.274, 0.2298, 0.7116], ["Ti", 0.2843, 0.3967, 0.0353], ["Ti", 0.3789, 0.6226, 0.1547], ["Ti", 0.5919, 0.2706, 0.7905], ["O", 0.955, 0.7162, 0.8712], ["Ti", 0.9768, 0.0643, 0.8222], ["O", 0.1612, 0.7213, 0.2262], ["N", 0.5757, 0.7312, 0.9298], ["O", 0.8147, 0.2133, 0.4544], ["O", 0.5181, 0.9375, 0.9545], ["Ti", 0.9965, 0.6174, 0.9815], ["O", 0.6402, 0.8869, 0.615], ["Ti", 0.9755, 0.0077, 0.5662], ["Ti", 0.6488, 0.6488, 0.0604], ["Ti", 0.8816, 0.7612, 0.4166], ["O", 0.4457, 0.9134, 0.1978], ["O", 0.96, 0.3577, 0.7407], ["O", 0.2941, 0.4258, 0.8722], ["O", 0.8705, 0.8352, 0.2758], ["Ti", 0.5972, 0.9048, 0.4645], ["B", 0.9098, 0.8193, 0.8441], ["O", 0.0321, 0.7327, 0.4228], ["Ti", 0.223, 0.3834, 0.4148], ["Ti", 0.4225, 0.0577, 0.9293], ["O", 0.9196, 0.4867, 0.9423], ["B", 0.8792, 0.1358, 0.3922], ["O", 0.6006, 0.3137, 0.2314], ["O", 0.2687, 0.5087, 0.1383], ["O", 0.4988, 0.573, 0.4815], ["Ti", 0.3361, 0.0245, 0.2057], ["O", 0.8505, 0.9039, 0.4918], ["N", 0.2396, 0.9892, 0.3405], ["O", 0.1098, 0.755, 0.026], ["Ti", 0.1268, 0.1062, 0.3316], ["Ti", 0.668, 0.1917, 0.5189], ["O", 0.1847, 0.7566, 0.7618], ["O", 0.8362, 0.5592, 0.7194], ["B", 0.4729, 0.6623, 0.9422], ["O", 0.2402, 0.7721, 0.5219], ["O", 0.9101, 0.4417, 0.5234], ["O", 0.404, 0.3233, 0.0912], ["Ti", 0.8475, 0.4357, 0.8152], ["B", 0.8959, 0.6281, 0.6479], ["Ti", 0.829, 0.4639, 0.3952], ["B", 0.5575, 0.8895, 0.195], ["Ti", 0.2244, 0.0847, 0.7252], ["Ti", 0.3248, 0.3697, 0.7087], ["O", 0.8362, 0.4111, 0.2389], ["O", 0.6646, 0.7588, 0.4242], ["O", 0.255, 0.0102, 0.5882], ["O", 0.7681, 0.2424, 0.058], ["Ti", 0.155, 0.1332, 0.0286], ["O", 0.0585, 0.0909, 0.6795], ["N", 0.884, 0.6046, 0.3372], ["Ti", 0.2933, 0.9142, 0.4754], ["N", 0.1458, 0.5678, 0.9136], ["N", 0.306, 0.0664, 0.0479], ["O", 0.9944, 0.5891, 0.1479], ["O", 0.5167, 0.1798, 0.8939], ["B", 0.1987, 0.4912, 0.8359], ["O", 0.1891, 0.2501, 0.3493], ["O", 0.7902, 0.9827, 0.0839], ["O", 0.8613, 0.0118, 0.672], ["O", 0.6326, 0.9247, 0.2773], ["Ti", 0.0307, 0.435, 0.6242], ["O", 0.6025, 0.8274, 0.1028], ["O", 0.6484, 0.1897, 0.6736], ["Ti", 0.1239, 0.7456, 0.6172], ["O", 0.1759, 0.2867, 0.0355], ["O", 0.9737, 0.9161, 0.8604], ["O", 0.1813, 0.4721, 0.7222], ["O", 0.7053, 0.4876, 0.071], ["O", 0.8109, 0.6692, 0.0491], ["O", 0.0152, 0.6118, 0.6359]]}, "structure_after_r2scan": {"lattice_angstrom": [[11.282, 0.302, 0.024], [0.302, 11.608, 0.214], [0.024, 0.214, 11.716]], "sites_fractional": [["O", 0.8414, 0.7217, 0.5925], ["O", 0.4321, 0.1337, 0.2538], ["O", 0.6503, 0.6047, 0.2161], ["O", 0.0056, 0.8887, 0.5806], ["Ti", 0.4978, 0.4234, 0.5041], ["Ti", 0.816, 0.8964, 0.6151], ["B", 0.5651, 0.8245, 0.9817], ["Ti", 0.5653, 0.6238, 0.3743], ["O", 0.1586, 0.1319, 0.8691], ["O", 0.8555, 0.0759, 0.2801], ["N", 0.4239, 0.5917, 0.0429], ["Ti", 0.4608, 0.2885, 0.2589], ["O", 0.3363, 0.4289, 0.5683], ["O", 0.4533, 0.8966, 0.4763], ["O", 0.8491, 0.8827, 0.7657], ["Ti", 0.8209, 0.6091, 0.2077], ["B", 0.148, 0.7545, 0.1152], ["O", 0.175, 0.129, 0.1873], ["N", 0.0094, 0.1221, 0.4133], ["Ti", 0.8603, 0.0981, 0.046], ["O", 0.0214, 0.0979, 0.0263], ["Ti", 0.7159, 0.3563, 0.1385], ["O", 0.8528, 0.0927, 0.8916], ["Ti", 0.1778, 0.7304, 0.8946], ["O", 0.2574, 0.7729, 0.0673], ["O", 0.3388, 0.7062, 0.8732], ["Ti", 0.0518, 0.617, 0.3135], ["O", 0.4331, 0.6671, 0.2855], ["O", 0.6606, 0.4782, 0.4155], ["O", 0.1457, 0.5098, 0.3826], ["O", 0.5993, 0.2905, 0.5077], ["O", 0.3379, 0.0098, 0.7817], ["O", 0.7241, 0.3374, 0.8347], ["Ti", 0.7981, 0.9279, 0.2554], ["O", 0.6255, 0.0628, 0.4453], ["O", 0.5006, 0.3736, 0.7107], ["N", 0.4137, 0.3973, 0.3715], ["O", 0.1356, 0.3391, 0.5503], ["O", 0.3037, 0.235, 0.7102], ["Ti", 0.3132, 0.4371, 0.0466], ["Ti", 0.3336, 0.648, 0.1684], ["Ti", 0.6036, 0.2591, 0.7787], ["O", 0.9297, 0.7218, 0.8723], ["Ti", 0.0085, 0.0616, 0.8602], ["O", 0.1519, 0.7198, 0.2281], ["N", 0.5511, 0.7146, 0.935], ["O", 0.8153, 0.2328, 0.4058], ["O", 0.5345, 0.93, 0.9357], ["Ti", 0.9659, 0.6141, 0.9934], ["O", 0.6592, 0.8946, 0.6065], ["Ti", 0.0111, 0.0469, 0.5616], ["Ti", 0.6217, 0.6091, 0.0555], ["Ti", 0.8465, 0.7267, 0.422], ["O", 0.4438, 0.9024, 0.1845], ["O", 0.9667, 0.3444, 0.7481], ["O", 0.3138, 0.4535, 0.8725], ["O", 0.8432, 0.767, 0.2543], ["Ti", 0.6108, 0.9042, 0.4574], ["B", 0.9335, 0.8337, 0.8382], ["O", 0.0151, 0.7275, 0.4234], ["Ti", 0.2476, 0.3886, 0.4353], ["Ti", 0.4295, 0.05, 0.906], ["O", 0.9185, 0.4745, 0.9459], ["B", 0.8918, 0.1448, 0.3647], ["O", 0.6182, 0.2965, 0.2439], ["O", 0.2524, 0.5153, 0.1663], ["O", 0.4925, 0.5829, 0.504], ["Ti", 0.3429, 0.0312, 0.195], ["O", 0.8051, 0.892, 0.4306], ["N", 0.2555, 0.9833, 0.3395], ["O", 0.0603, 0.753, 0.0374], ["Ti", 0.1612, 0.1222, 0.3414], ["Ti", 0.6973, 0.1669, 0.5227], ["O", 0.1426, 0.7494, 0.7357], ["O", 0.829, 0.5525, 0.7178], ["B", 0.4324, 0.6714, 0.9427], ["O", 0.2271, 0.7823, 0.5153], ["O", 0.8984, 0.4099, 0.5279], ["O", 0.4222, 0.3447, 0.1169], ["Ti", 0.8502, 0.4263, 0.8194], ["B", 0.8906, 0.6229, 0.6486], ["Ti", 0.8101, 0.4197, 0.3985], ["B", 0.5616, 0.8802, 0.1818], ["Ti", 0.2263, 0.1041, 0.7181], ["Ti", 0.3365, 0.3821, 0.7205], ["O", 0.8205, 0.4269, 0.2281], ["O", 0.6574, 0.737, 0.4211], ["O", 0.208, 0.0372, 0.5665], ["O", 0.7914, 0.2357, 0.0748], ["Ti", 0.1841, 0.1681, 0.0279], ["O", 0.0459, 0.101, 0.7044], ["N", 0.876, 0.5755, 0.3661], ["Ti", 0.2935, 0.9213, 0.4811], ["N", 0.1363, 0.5782, 0.9173], ["N", 0.329, 0.0773, 0.0313], ["O", 0.9838, 0.584, 0.1615], ["O", 0.5119, 0.1786, 0.8789], ["B", 0.1986, 0.5011, 0.8418], ["O", 0.24, 0.2522, 0.3677], ["O", 0.811, 0.9599, 0.1044], ["O", 0.848, 0.0564, 0.5779], ["O", 0.633, 0.9168, 0.268], ["Ti", 0.0286, 0.4216, 0.6243], ["O", 0.6124, 0.8188, 0.0938], ["O", 0.6629, 0.1593, 0.6796], ["Ti", 0.0957, 0.7483, 0.5901], ["O", 0.2042, 0.3185, 0.0261], ["O", 0.0267, 0.9025, 0.8685], ["O", 0.1724, 0.4646, 0.7353], ["O", 0.6456, 0.4564, 0.0318], ["O", 0.7919, 0.6375, 0.048], ["O", 0.0089, 0.5965, 0.6214]]}, "run_times": ["r²SCAN and HSE06 on the channel in our DFT code, 2 runs (3 to 12 atoms): 22 to 28 s each on 16 vCPUs (AMD EPYC, Intel Xeon).", "melt and quench of the film with PET-MAD, 16 runs (138 atoms): 1,077 to 2,976 s each on 4 vCPUs (AMD EPYC, Intel Xeon).", "relaxation of the sheet on the film with PET-MAD and D3, 16 runs (174 atoms): 330 to 951 s each on 4 vCPUs (AMD EPYC, Intel Xeon).", "r²SCAN+rVV10 relaxation of the stack in our DFT code, 16 runs (174 atoms): 72 to 234 s each on 16 vCPUs (AMD EPYC, Intel Xeon).", "melt, quench and vibrations of the glass with PET-MAD, on its energy's gradient, 6 runs (112 atoms): 3,371 to 3,524 s each on 4 vCPUs (AMD EPYC).", "r²SCAN relaxation of the glass in our DFT code, 6 runs (112 atoms): 253 to 934 s each on 16 vCPUs (AMD EPYC, Intel Xeon).", "levels of the glass in our DFT code, once with HSE06 and twice with dielectric-dependent PBE0, 6 runs (112 atoms): 354 to 699 s each on 16 vCPUs (AMD EPYC, Intel Xeon)."]}